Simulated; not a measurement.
{"formula": "Cu3NbSe4", "space_group": "P-43m", "property": "each d shell's own U and V, and the gap and moments with them", "method": {"name": "linear response for U and V in r²SCAN, starting from the crystal as relaxed in r²SCAN", "program": "dft", "settings": {"element": "Nb"}, "run_in": "r²SCAN+U+V", "as_run": ["The DFT code calculated U and V by linear response in r²SCAN, without spin and with no atom moved, and repeated that until they were self-consistent."], "by_quantity": ["band gap: r²SCAN with its own U and V"], "in_general": "U, the repulsion within a d shell, and V, that with the ligands' p shells, come from their occupations' response to shifted levels, self-consistently in r²SCAN, on the ground state's structure and magnetic order. A U belongs to its functional and orbitals, here the 2+ ions'. Gaps missed measured ones by 0.4 eV on average in chlorides, bromides and chalcogenides, and 1 in oxides. MnF₂'s is over 3 eV too narrow. The DFT code calculates the states, their responses and each U and V. Our own scripts take means, gaps and orbitals' shares from its outputs, and the middle of any V that it gives only as a range.", "caveats": ["U and V are calculated, but the orbitals on which they act were chosen here partly for giving gaps nearer to some measured ones, perhaps including this crystal's."]}, "notes": ["The DFT code calculated U and V by linear response in r²SCAN, without spin and with no atom moved, and repeated that until they were self-consistent.", "The d shell is full on Cu, which gets no U, since a full shell barely responds."], "values": {"mean_U_by_linear_response_in_r²SCAN_in_eV": 3.05, "mean_V_to_the_ligands_by_linear_response_in_r²SCAN_in_eV": 0.12, "band_gap_by_r²SCAN+U+V_in_eV": 1.68, "band_gap_by_r²SCAN+U_with_its_own_U_and_no_V_in_eV": 1.65, "largest_moment_of_an_atom_by_r²SCAN+U+V_in_μB": 0}, "structure": {"cell": {"a": 5.663}, "sites": [["Cu", "3c", 0, 0.5, 0.5], ["Nb", "1b", 0.5, 0.5, 0.5], ["Se", "4e", 0.2505, 0.2505, 0.2505]], "relaxed_in": "r²SCAN", "starting_structure": "a calculated one from the Materials Project"}, "notes_on_the_results": {"notes": ["U: Nb 3.05 eV. V: Nb–Se 0.12 eV at 2.45 Å.", "Raising the d levels of one Nb atom drives electrons out of its shell at 0.834 per eV with the potential held, and at 0.229 once the other electrons have responded. U is roughly the difference of those two rates' reciprocals.", "Occupations of the natural d orbitals, out of 1: Nb, 3.71 electrons, 0.39 × 3, 0.34 × 2 of each spin.", "Band gap: U and V give 1.68 eV, the same U alone gives 1.65 eV, and plain r²SCAN gives 1.53 eV.", "Within 0.3 eV of the k-mesh's band edges, the valence band is 58% Se p and 40% Cu d, and the conduction band 55% Nb d, 23% Se p and 13% Cu d. Here d is counted on the 2+ ions' orbitals."]}, "run_times": {"this_calculation": ["r²SCAN+U+V self-consistent Hubbard parameters by DFPT with ground states and bands (8 atoms, 2×2×2 k-mesh, 4-point q-mesh): 56 s on 16 vCPUs (AMD EPYC)."]}}